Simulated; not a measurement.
{"formula": "C28H28N2O4", "space_group": "P-1", "property": "Bader charges", "method": {"name": "r²SCAN+rVV10, with Bader's analysis of the density", "program": "our DFT code", "known_error": "In our tests on over 100 crystals, our DFT code's and VASP's mean charges of an element differed by 0.01 e in the median, and by about 0.3 e at most, in perchlorates, where our DFT code's match a calculation with all the electrons."}, "notes": ["Sites are numbered by element in the order of the structure's list, and are given only where an element's atoms differ by 0.05 e or more.", "A Bader charge is not an oxidation state: in a salt it's usually smaller, and in an alloy it also counts how the atoms share the space.", "Our own script averages the atoms' charges, and gives any maximum of the density on a bond between two like atoms of a non-metal or metalloid to those atoms.", "The remaining notes are on the crystal's structure and ground state.", "In a crystal of molecules, the gap in r²SCAN+rVV10 was typically 35 to 45% narrower than by G₀W₀ in our tests."], "values": {"mean_charges_e": {"C": 0.11, "H": 0.08, "O": -0.98, "N": -0.7}, "charges_of_unlike_sites_e": {"C1": -0.01, "C2": 0.47, "C3": -0.04, "C4": 0.61, "C5": 0.03, "C6": 0.0, "C7": 0.0, "C8": 0.66, "C9": -0.03, "C10": -0.04, "C11": -0.05, "C12": -0.04, "C13": -0.05, "C14": -0.02, "H1": 0.03, "H2": 0.04, "H3": 0.02, "H4": 0.0, "H5": 0.63, "H6": 0.03, "H7": 0.04, "H8": 0.04, "H9": 0.07, "H10": 0.07, "H11": 0.07, "H12": 0.05, "H13": 0.05, "H14": 0.03, "O1": -0.74, "O2": -1.21}, "mean_basin_volumes_Å3": {"C": 9.7, "H": 6.3, "O": 14.7, "N": 12.8}}, "structure": {"cell": {"a": 6.847, "b": 8.317, "c": 10.509, "alpha": 107.76, "beta": 106.96, "gamma": 91.17}, "sites": [["C", "2i", 0.006, 0.3748, 0.2696], ["C", "2i", 0.009, 0.9209, 0.1545], ["C", "2i", 0.0648, 0.5717, 0.8494], ["C", "2i", 0.0714, 0.7485, 0.5633], ["C", "2i", 0.0835, 0.0361, 0.9784], ["C", "2i", 0.1397, 0.2624, 0.5064], ["C", "2i", 0.1407, 0.6988, 0.6858], ["C", "2i", 0.2158, 0.209, 0.6304], ["C", "2i", 0.2175, 0.3889, 0.3434], ["C", "2i", 0.2705, 0.5944, 0.9235], ["C", "2i", 0.2814, 0.3311, 0.4557], ["C", "2i", 0.3509, 0.7228, 0.7646], ["C", "2i", 0.4144, 0.6727, 0.882], ["C", "2i", 0.4408, 0.2024, 0.6918], ["H", "2i", 0.0474, 0.4876, 0.1187], ["H", "2i", 0.1051, 0.0311, 0.2391], ["H", "2i", 0.1025, 0.8158, 0.1369], ["H", "2i", 0.1688, 0.1504, 0.0634], ["H", "2i", 0.1385, 0.8288, 0.4305], ["H", "2i", 0.1932, 0.9445, 0.9609], ["H", "2i", 0.3287, 0.4435, 0.3083], ["H", "2i", 0.3233, 0.5534, 1.0151], ["H", "2i", 0.4448, 0.3387, 0.5076], ["H", "2i", 0.4605, 0.7834, 0.7321], ["H", "2i", 0.4677, 0.1382, 0.7702], ["H", "2i", 0.4249, 0.3037, 0.0548], ["H", "2i", 0.5045, 0.1359, 0.609], ["H", "2i", 0.5223, 0.3312, 0.7413], ["O", "2i", 0.1581, 0.1289, 0.804], ["O", "2i", 0.215, 0.8068, 0.52], ["N", "2i", 0.0791, 0.1706, 0.6827]], "relaxed_in": "r²SCAN+rVV10", "starting_structure": "a measured one from the Crystallography Open Database"}, "ground_state": {"method": "r²SCAN+rVV10", "program": "our DFT code", "energy_above_hull_meV_per_atom": 210, "magnetic_order": "none"}, "notes_on_the_results": {"notes": ["The remaining notes are on the crystal's structure and ground state.", "Its volume ends 8% smaller than in the measured structure from which it began. The calculation leaves out thermal and zero-point expansion."]}, "run_times": {"this_property": ["Our DFT code, r²SCAN+rVV10 single point with Bader charges (62 atoms, 84 k-points): 27 s on 16 vCPUs (AMD EPYC)."]}}